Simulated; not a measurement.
{"fragment": "Br2", "formula": "Br2", "face": "β-Mo₂N(001)", "about": "Part of a network of reactions for the thermal atomic layer deposition of Mo2N on itself. The slab was cut from the crystal at rev-vdW-DF2's lattice (a = 4.244, c = 7.987 Å), and is 10.3 Å thick, with its lowest 67% of atoms held and Mo and N outermost. In rev-vdW-DF2 it had the lowest surface energy of 12 endings with the film's own formula, of 8 low-index faces that aren't polar, each in its smallest cell. In rev-vdW-DF2's tests of this slab with Cl, CO and an adatom, a finer k-mesh than the energies' moved an energy of adsorption by up to 0.03 eV (1.3%), a wider cell (where the site was the same) by 0.01 eV (0.4%), and more held layers by 0.01 eV (0.6%), where the percentages are of those energies' mean size. In rev-vdW-DF2 3.5% of the bulk crystal's phonon modes are imaginary, down to 125i cm⁻¹, so it may distort, though this slab didn't. By that functional's static energies this ending would take up more N wherever the film is stable, so a lone fragment here binds to a face that would probably be partly covered. Vibrations are taken on a rigid slab, so by the reduced mass the stretch of a bond to one of its N, other than H's, can be a quarter or more too low. The film is taken to be this form of the crystal, though it may grow in another, or be amorphous.", "method": "Plane-wave PAW DFT. rev-vdW-DF2 made the structures and vibrations, from starts that learned potentials proposed, and r²SCAN+rVV10, optB88-vdW and RPBE are single points on those structures. optB88-vdW is close kin to rev-vdW-DF2, so their agreement shows little, and RPBE has no dispersion, so it binds large fragments too weakly. A star marks what is adsorbed. Each fragment is alone in its cell on a clean face, where a film that grows is crowded and rough. Energies are electronic, with no zero-point energy unless they say so. The slab is Mo72N36, with its lowest 72 atoms held, in a cell of 1.08 nm² by 25 Å, with a dipole correction. Its k-mesh is 2×2 shifted for structures and 3×3 shifted for energies, which are extrapolated from a Gaussian smearing of 0.2 eV. Each energy had a search for lower electronic states. rev-vdW-DF2's also tested for a magnet, and the other methods have spin only where it found one. Free molecules and solids were relaxed in rev-vdW-DF2 too, in cells and meshes of their own, and each method has one cutoff for them and the slab. Atoms count as bonded within 1.22 times the sum of their covalent radii plus 0.1 Å, and hollows of different stacking aren't told apart. Wavenumbers are with the slab held still, so by the reduced mass the stretch of a bond to one of its atoms is too low, by up to about half where that atom is much the lighter.", "search": "The learned potential PET-MAD relaxed 40 starts, which were made by docking it at random sites. Another learned potential relaxed 48 more starts. DFT relaxed 2 of the proposed structures.", "known_errors": ["Against 9 binding energies of H, O and small molecules on Ru, Rh and Ir, derived from measurements, the mean absolute error was 0.33 eV (29% of the mean size) in rev-vdW-DF2, 0.49 (43%) in r²SCAN+rVV10, 0.33 (29%) in optB88-vdW and 0.29 (25%) in RPBE. In rev-vdW-DF2, all of them were too strong. RPBE's error is mostly that of NH₃ and two alkanes, which it binds too weakly or not at all. In rev-vdW-DF2, 7 differences between them of over 0.2 eV (0.61 on average) were 25% off, and 100% had the right sign. So rev-vdW-DF2 missed our pass mark (0.2 eV and 25%, with differences under 50% off and 85% right in sign). Trends between faces are barely tested. No measured case had a halogen, a precursor or a large ligand, or was on Mo or a compound.", "A random 75 early fragments were searched again, about three times as hard and from another seed. In rev-vdW-DF2 that found a state over 0.1 eV lower (3% of a mean formation energy) in 6 of them, by at most 0.8 eV. The larger ones among them had had about 50 to 65 starts on PET-MAD, where later ones have 112."], "first_starts_that_became_something_else_on_PET-MAD": {"2 Br*": 40}, "outcome": "No minimum was found in which it stays whole. In rev-vdW-DF2 the lowest of its starts relaxed to 2 Br*.", "run_times": ["a search for a fragment's poses with the learned potential PET-MAD (110 atoms): 316 s on 16 vCPUs (Intel Xeon).", "relaxations with a learned potential, and not DFT (110 atoms): 8 s on one shared H100.", "rev-vdW-DF2 relaxation of a slab, 3 runs (108 to 110 atoms): 56 to 154 s each on 16 vCPUs (AMD EPYC, Intel Xeon).", "rev-vdW-DF2 single point on a slab, with a search for lower electronic states, 2 runs (108 atoms): 35 to 473 s each on 16 vCPUs (AMD EPYC, Intel Xeon).", "r²SCAN+rVV10 single point on a slab, with a search for lower electronic states (108 atoms): 332 s on 16 vCPUs (Intel Xeon).", "optB88-vdW single point on a slab, with a search for lower electronic states (108 atoms): 247 s on 16 vCPUs (Intel Xeon).", "RPBE single point on a slab, with a search for lower electronic states (108 atoms): 180 s on 16 vCPUs (Intel Xeon)."]}